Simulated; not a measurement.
{"series": "Ions by the loss of NiPr2 from Ge(NiPr2)X3, in the gas", "what_changes": "the ligand X", "about": "These values are gathered from the members' own records, and the series may have further members that aren't given here. A pair of members is compared in the methods that have both. The methods disagree on it if two put it in opposite orders, each by more than any stated margin, and it's otherwise too close to tell if one is within that margin. Signs are counted likewise. A percentage is null where the mean size is within the margin. Agreement between methods doesn't show that they're right.", "quantities": [{"quantity": "the threshold at 0 K of dissociative attachment, with the electron on what is lost, in eV", "methods_and_checks": ["A threshold is the least energy that an electron has to bring for the parts at rest, with no barrier or resonance calculated, and a negative one means that the step gives out energy. Single points in PySCF, in a triple-zeta basis with diffuse functions (quadruple zeta for CCSD(T)), on ωB97X-D3(BJ) structures, with a shared spin–orbit shift and, unless the value is vertical, zero-point energy. A member may never have been made. Each ion has the lowest form that any start reached. Other isomers weren't searched for, and may lie lower. Thresholds of attachment aren't checked against measurements."], "members": [{"member": "e⁻ + GeH3(NiPr2) → GeH3 + NiPr2⁻ (X = H)", "ωB97M-V": 2.18, "PBE0-D3(BJ)": 2.16, "r²SCAN-D4": 1.96, "B2GP-PLYP-D3(BJ)": 2.26}, {"member": "e⁻ + GeMe3(NiPr2) → GeMe3 + NiPr2⁻ (X = Me)", "ωB97M-V": 2.4, "PBE0-D3(BJ)": 2.32, "r²SCAN-D4": 2.13, "B2GP-PLYP-D3(BJ)": 2.44}, {"member": "e⁻ + GeCl3(NiPr2) → GeCl3 + NiPr2⁻ (X = Cl)", "ωB97M-V": 2.29, "PBE0-D3(BJ)": 2.24, "r²SCAN-D4": 2.02, "B2GP-PLYP-D3(BJ)": 2.4}], "agreement": {"margin": 0.05, "all methods": {"on_each_member's_sign": {"agree": 3, "disagree": 0}, "on_each_pair's_order": {"agree": 2, "disagree": 0, "too_close_to_tell": 1}}, "PBE0-D3(BJ) against ωB97M-V": {"on_each_member's_sign": {"agree": 3, "disagree": 0}, "on_each_pair's_order": {"agree": 3, "disagree": 0}, "mean_difference": -0.05, "mean_absolute_difference_as_percent_of_the_mean_size": 2.2, "mean_absolute_difference_in_changes_between_members_as_percent_of_their_mean_size": 27.3}, "r²SCAN-D4 against ωB97M-V": {"on_each_member's_sign": {"agree": 3, "disagree": 0}, "on_each_pair's_order": {"agree": 3, "disagree": 0}, "mean_difference": -0.253, "mean_absolute_difference_as_percent_of_the_mean_size": 11.1, "mean_absolute_difference_in_changes_between_members_as_percent_of_their_mean_size": 22.7}, "B2GP-PLYP-D3(BJ) against ωB97M-V": {"on_each_member's_sign": {"agree": 3, "disagree": 0}, "on_each_pair's_order": {"agree": 2, "disagree": 0, "too_close_to_tell": 1}, "mean_difference": 0.0767, "mean_absolute_difference_as_percent_of_the_mean_size": 3.3, "mean_absolute_difference_in_changes_between_members_as_percent_of_their_mean_size": 31.8}}}, {"quantity": "the threshold at 0 K of dissociative ionisation, in eV", "methods_and_checks": ["A threshold is the least energy that an electron has to bring for the parts at rest, with no barrier or resonance calculated, and a negative one means that the step gives out energy. Single points in PySCF, in a triple-zeta basis with diffuse functions (quadruple zeta for CCSD(T)), on ωB97X-D3(BJ) structures, with a shared spin–orbit shift and, unless the value is vertical, zero-point energy. A member may never have been made. Each ion has the lowest form that any start reached. Other isomers weren't searched for, and may lie lower. The check that follows covers only the members that are marked as within it. On 16 measured thresholds of dissociative ionisation (of halomethanes, three hydrides and three carbonyls), ωB97M-V is off by a mean of 0.25 eV (2.1%), which passes the limit of 3% that was set beforehand, as do its trends."], "members": [{"member": "e⁻ + GeH3(NiPr2) → GeH3⁺ + NiPr2 + 2 e⁻ (X = H)", "ωB97M-V": 10.81, "PBE0-D3(BJ)": 10.8, "r²SCAN-D4": 10.77, "B2GP-PLYP-D3(BJ)": 10.9}, {"member": "e⁻ + GeMe3(NiPr2) → GeMe3⁺ + NiPr2 + 2 e⁻ (X = Me)", "ωB97M-V": 9.37, "PBE0-D3(BJ)": 9.22, "r²SCAN-D4": 9.15, "B2GP-PLYP-D3(BJ)": 9.43}, {"member": "e⁻ + GeCl3(NiPr2) → GeCl3⁺ + NiPr2 + 2 e⁻ (X = Cl)", "ωB97M-V": 11.52, "PBE0-D3(BJ)": 11.4, "r²SCAN-D4": 11.27, "B2GP-PLYP-D3(BJ)": 11.6}], "agreement": {"margin": 0.05, "all methods": {"on_each_member's_sign": {"agree": 3, "disagree": 0}, "on_each_pair's_order": {"agree": 3, "disagree": 0}}, "PBE0-D3(BJ) against ωB97M-V": {"on_each_member's_sign": {"agree": 3, "disagree": 0}, "on_each_pair's_order": {"agree": 3, "disagree": 0}, "mean_difference": -0.0933, "mean_absolute_difference_as_percent_of_the_mean_size": 0.9, "mean_absolute_difference_in_changes_between_members_as_percent_of_their_mean_size": 6.5}, "r²SCAN-D4 against ωB97M-V": {"on_each_member's_sign": {"agree": 3, "disagree": 0}, "on_each_pair's_order": {"agree": 3, "disagree": 0}, "mean_difference": -0.17, "mean_absolute_difference_as_percent_of_the_mean_size": 1.6, "mean_absolute_difference_in_changes_between_members_as_percent_of_their_mean_size": 9.8}, "B2GP-PLYP-D3(BJ) against ωB97M-V": {"on_each_member's_sign": {"agree": 3, "disagree": 0}, "on_each_pair's_order": {"agree": 3, "disagree": 0}, "mean_difference": 0.0767, "mean_absolute_difference_as_percent_of_the_mean_size": 0.7, "mean_absolute_difference_in_changes_between_members_as_percent_of_their_mean_size": 1.4}}}, {"quantity": "the threshold at 0 K of dissociative attachment, with the electron on what remains, in eV", "methods_and_checks": ["A threshold is the least energy that an electron has to bring for the parts at rest, with no barrier or resonance calculated, and a negative one means that the step gives out energy. Single points in PySCF, in a triple-zeta basis with diffuse functions (quadruple zeta for CCSD(T)), on ωB97X-D3(BJ) structures, with a shared spin–orbit shift and, unless the value is vertical, zero-point energy. A member may never have been made. Each ion has the lowest form that any start reached. Other isomers weren't searched for, and may lie lower. Thresholds of attachment aren't checked against measurements."], "members": [{"member": "e⁻ + GeH3(NiPr2) → GeH3⁻ + NiPr2 (X = H)", "ωB97M-V": 1.28, "PBE0-D3(BJ)": 1.21, "r²SCAN-D4": 1.04, "B2GP-PLYP-D3(BJ)": 1.48}, {"member": "e⁻ + GeMe3(NiPr2) → GeMe3⁻ + NiPr2 (X = Me)", "ωB97M-V": 1.91, "PBE0-D3(BJ)": 1.86, "r²SCAN-D4": 1.65, "B2GP-PLYP-D3(BJ)": 2.02}, {"member": "e⁻ + GeCl3(NiPr2) → GeCl3⁻ + NiPr2 (X = Cl)", "ωB97M-V": -0.84, "PBE0-D3(BJ)": -0.86, "r²SCAN-D4": -1.04, "B2GP-PLYP-D3(BJ)": -0.67}], "agreement": {"margin": 0.05, "all methods": {"on_each_member's_sign": {"agree": 3, "disagree": 0}, "on_each_pair's_order": {"agree": 3, "disagree": 0}}, "PBE0-D3(BJ) against ωB97M-V": {"on_each_member's_sign": {"agree": 3, "disagree": 0}, "on_each_pair's_order": {"agree": 3, "disagree": 0}, "mean_difference": -0.0467, "mean_absolute_difference_as_percent_of_the_mean_size": 3.5, "mean_absolute_difference_in_changes_between_members_as_percent_of_their_mean_size": 1.8}, "r²SCAN-D4 against ωB97M-V": {"on_each_member's_sign": {"agree": 3, "disagree": 0}, "on_each_pair's_order": {"agree": 3, "disagree": 0}, "mean_difference": -0.233, "mean_absolute_difference_as_percent_of_the_mean_size": 17.4, "mean_absolute_difference_in_changes_between_members_as_percent_of_their_mean_size": 2.2}, "B2GP-PLYP-D3(BJ) against ωB97M-V": {"on_each_member's_sign": {"agree": 3, "disagree": 0}, "on_each_pair's_order": {"agree": 3, "disagree": 0}, "mean_difference": 0.16, "mean_absolute_difference_as_percent_of_the_mean_size": 11.9, "mean_absolute_difference_in_changes_between_members_as_percent_of_their_mean_size": 3.3}}}]}